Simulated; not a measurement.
{"formula": "LiBH4·H2O", "space_group": "P2_1/c", "property": "electric field gradients and quadrupole couplings", "method": {"name": "r²SCAN+rVV10", "program": "dft", "known_error": "In our tests on 74 crystals, 83 quadrupole couplings of various elements lay typically 10% from the measured ones, and within 25% four times in five, though small ones can be far off."}, "notes": ["The gradients are for atoms at rest. Vzz is the tensor's principal value of largest size. A coupling is the size of eQVzz/h, for the isotope's tabulated quadrupole moment Q (Stone, IAEA, INDC(NDS)-0833, 2021). A site's number counts its element's sites in the structure's order.", "Our tests had no ²H. Where water or a CH₃, NH₃ or NH₄ group turns, a measured coupling is an average, and can be far smaller.", "The remaining notes are on the crystal's structure and ground state.", "The gap in r²SCAN+rVV10 is typically 20 to 30% too narrow, by our tests."], "values": {"sites": {"Li": {"Vzz_1e21_V_per_m2": 0.102, "asymmetry": 0.28, "isotope": "7Li", "quadrupole_coupling_size_MHz": 0.098, "highest_NQR_line_MHz": 0.05}, "H1": {"Vzz_1e21_V_per_m2": 1.68, "asymmetry": 0.18, "isotope": "2H", "quadrupole_coupling_size_MHz": 0.116, "highest_NQR_line_MHz": 0.092}, "H2": {"Vzz_1e21_V_per_m2": 3.66, "asymmetry": 0.12, "isotope": "2H", "quadrupole_coupling_size_MHz": 0.253, "highest_NQR_line_MHz": 0.197}, "H3": {"Vzz_1e21_V_per_m2": 1.79, "asymmetry": 0.07, "isotope": "2H", "quadrupole_coupling_size_MHz": 0.123, "highest_NQR_line_MHz": 0.095}, "H4": {"Vzz_1e21_V_per_m2": 1.75, "asymmetry": 0.15, "isotope": "2H", "quadrupole_coupling_size_MHz": 0.121, "highest_NQR_line_MHz": 0.095}, "H5": {"Vzz_1e21_V_per_m2": 1.72, "asymmetry": 0.14, "isotope": "2H", "quadrupole_coupling_size_MHz": 0.119, "highest_NQR_line_MHz": 0.093}, "H6": {"Vzz_1e21_V_per_m2": 3.8, "asymmetry": 0.12, "isotope": "2H", "quadrupole_coupling_size_MHz": 0.263, "highest_NQR_line_MHz": 0.205}, "B": {"Vzz_1e21_V_per_m2": 0.187, "asymmetry": 0.7, "Vzz_axis": "at 50° to the line to its nearest atom, an H", "isotope": "11B", "quadrupole_coupling_size_MHz": 0.183, "highest_NQR_line_MHz": 0.099}, "O": {"Vzz_1e21_V_per_m2": -14.0, "asymmetry": 0.78, "isotope": "17O", "quadrupole_coupling_size_MHz": 8.64, "highest_NQR_line_MHz": 2.37}}}, "structure": {"cell": {"a": 5.96, "b": 6.056, "c": 9.744, "beta": 115.17}, "sites": [["Li", "4e", 0.0025, 0.0701, 0.3623], ["H", "4e", 0.0072, 0.0991, 0.8111], ["H", "4e", 0.2062, 0.2043, 0.1053], ["H", "4e", 0.2689, 0.5805, 0.6267], ["H", "4e", 0.2954, 0.7137, 0.2926], ["H", "4e", 0.3152, 0.0365, 0.3298], ["H", "4e", 0.3774, 0.0979, 0.6239], ["B", "4e", 0.2185, 0.6071, 0.7345], ["O", "4e", 0.2028, 0.139, 0.5804]], "relaxed_in": "r²SCAN+rVV10", "starting_structure": "a calculated one from the Materials Cloud three-dimensional crystals database, as copied in the data set Massive Atomic Diversity"}, "ground_state": {"method": "r²SCAN+rVV10", "program": "dft", "energy_above_hull_meV_per_atom": 86, "magnetic_order": "none"}, "notes_on_the_results": {"notes": ["By Löwdin's projections, B's p orbital along the axis of Vzz holds 0.96 electrons, and the two across it 1.00 each on average. These counts move charge from anions to cations, so they compare only between sites with like neighbours, and to about 0.03 electron. In our tests an imbalance of under 0.2 electron followed the gradient poorly."]}, "run_times": {"this_property": ["r²SCAN+rVV10 single point with electric field gradients (36 atoms, 120 k-points): 8 s on 16 vCPUs (AMD EPYC).", "r²SCAN+rVV10 single point (36 atoms, 120 k-points): 10 s on 16 vCPUs (AMD EPYC).", "Together these used 4.8 vCPU-minutes."]}}